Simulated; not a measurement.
{"formula": "AgMg2GaS4", "space_group": "I-42m", "property": "spin–orbit splittings at the band edges", "method": {"name": "r²SCAN with spin–orbit coupling", "program": "dft", "known_error": "In our tests on 11 semiconductors with no atom heavier than tellurium, r²SCAN's split-off energies were typically 5% under the measured ones (in Carrier and Wei, arXiv:cond-mat/0403409), while its gaps are usually too narrow, and its spin splittings have had only one test against measurement (Sakano et al., arXiv:1205.3005)."}, "notes": ["The bands, and so the gap, were made self-consistent with spin–orbit coupling, with no atom moved.", "Coordinates of k are in the reciprocal axes of the conventional cell.", "The remaining notes are on the crystal's structure and ground state.", "r²SCAN puts Cu's and Ag's filled d levels too high, so such a compound's gap is typically 0.6 to 1.1 eV too narrow, and can close."], "structure": {"cell": {"a": 5.737, "c": 10.746}, "sites": [["Ag", "2a", 0, 0, 0], ["Mg", "4d", 0, 0.5, 0.25], ["Ga", "2b", 0, 0, 0.5], ["S", "8i", 0.2286, 0.2286, 0.3763]], "relaxed_in": "r²SCAN", "starting_structure": "a calculated one from the Alexandria database"}, "values": {"r²SCAN_gap_without_the_coupling_eV": 2.62, "r²SCAN_gap_with_the_coupling_eV": 2.6, "valence_top_at": "near k = (0.64, 0, 0.01)", "conduction_bottom_at": "Γ", "valence_spin_splitting_meV": 20, "conduction_spin_splitting_meV": 0, "conduction_spin_splitting_coefficient_α_eV_Å": "under 0.05"}, "ground_state": {"method": "r²SCAN", "program": "dft", "energy_above_hull_meV_per_atom": 12, "magnetic_order": "none"}, "notes_on_the_results": {"notes": ["Without the coupling, neither edge is a threefold level that lies clear of the other bands, so no split-off energy is given.", "Spins at the valence edge: the band's two branches lie 20 meV apart. The edge is a valley away from the k-points at which time reversal makes them meet, so it has no Rashba coefficient.", "Spins at the conduction edge: the band's two branches lie within 1 meV of each other. Near Γ they have no splitting that is linear in k, or one with a coefficient under 0.05 eV Å."]}, "run_times": {"this_property": ["r²SCAN+SOC single point with band energies (8 atoms, 75 k-points, with a search for the band edges): 28 s on 16 vCPUs (AMD EPYC)."]}}